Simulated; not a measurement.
{"formula": "GdAgS2", "space_group": "P4_12_12", "property": "a calculation that gave no result", "of": {"calculation": "magnetocrystalline anisotropy", "settings": {"functional": "r2SCAN", "self-consistent": true}}, "method": {"name": "magnetocrystalline anisotropy, for the crystal as relaxed in r²SCAN", "program": "dft"}, "notes": ["The remaining notes are on the crystal's structure and ground state.", "The gap in r²SCAN is typically 20 to 30% too narrow, by our tests.", "r²SCAN can choose the wrong magnetic order, or give one to a crystal that really has none."], "caution": "The crystal's structure or ground state is in some doubt; see the notes after the results.", "structure": {"cell": {"a": 7.705, "c": 12.563}, "sites": [["Ag", "8b", 0.0188, 0.2615, 0.1891], ["Gd", "8b", 0.0012, 0.2502, 0.6275], ["S", "8b", 0.0227, 0.2275, 0.8489], ["S", "8b", 0.0287, 0.2782, 0.4065]], "relaxed_in": "r²SCAN", "starting_structure": "a measured one from the Crystallography Open Database"}, "ground_state": {"method": "r²SCAN", "program": "dft", "energy_above_hull_meV_per_atom": 0, "magnetic_order": "antiferromagnetic"}, "notes_on_the_results": {"notes": ["The anisotropy is not settled, since the spins' response to spin–orbit coupling comes out unstable. An unstable response may be the method's fault, or the calculated collinear order may be no minimum.", "The remaining notes are on the crystal's structure and ground state.", "The crystal's relaxation began in space group P2_1 with 32 atoms in the primitive cell, and ended within 0.03 Å of the higher symmetry of space group P4_12_12.", "Only estimates put some other structures of this formula higher, so one may still be lower. They rest on stored DFT results in the DFT code's r²SCAN+rVV10, shifted by a fit to the scale of the DFT code's r²SCAN. Only the shift depends on structures that a learned potential relaxed."]}, "run_times": {"this_calculation": ["r²SCAN single point with force-theorem magnetic anisotropy, stopped by an error, 3 runs (32 atoms, 18 k-points, spin-polarised): 4.1 to 13 min each on 16 vCPUs, summing to 23 min."]}}